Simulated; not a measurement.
{"formula": "Ag2CdZn3Ga2S8", "space_group": "P1", "property": "quasiparticle band gap", "method": {"name": "G₀W₀ from r²SCAN with the DFT code's correction for the incomplete basis, without phonons or spin–orbit coupling, but for the values that name the coupling", "program": "The DFT code, with the basis correction from", "known_error": "In our tests on 29 compounds of Ag, G₀W₀ from r²SCAN with the basis correction and the self-energy's diagonal alone missed 16 measured band gaps by 0.2 eV on average (by 7% in the median) and by 0.4 at worst, and was too wide in 4 and too narrow in 12. It lay from 0.27 eV below to 0.70 eV above the 13 measured optical gaps, which excitons can lower, and differed from them by 9% in the median. Spin–orbit coupling was included in those tests."}, "notes": ["For the gap with spin–orbit coupling, each band edge is moved as the coupling moves it in r²SCAN.", "Excitons absorb light below this gap: by some tens of meV in a covalent semiconductor, by up to several tenths of an eV in an oxide, and by 1 to 4 eV where molecular ions or separate groups, such as NO₂⁻ or VO₄³⁻, hold them."], "values": {"band_gap_eV": 3.07, "gap_type": "direct", "valence_top_at": "Γ", "conduction_bottom_at": "Γ", "least_direct_gap_eV": 3.07, "numerical_error_eV": 0.25, "quasiparticle_weight_at_valence_top": 0.77, "quasiparticle_weight_at_conduction_bottom": 0.81, "gap_between_the_same_states_in_r²SCAN_eV": 2.0, "gap_between_the_same_states_with_bare_exchange_eV": 9.2, "band_gap_with_spin_orbit_eV": 3.07, "least_direct_gap_with_spin_orbit_eV": 3.07}, "structure": {"cell": {"a": 6.421, "b": 6.683, "c": 7.917, "alpha": 90.15, "beta": 90.03, "gamma": 89.86}, "sites": [["Ag", "1a", 0, 0, 0], ["Ag", "1a", 0.4882, 0.3203, 0.515], ["Cd", "1a", 0.9903, 0.4999, 0.2605], ["Zn", "1a", 0.4889, 0.8412, 0.2557], ["Zn", "1a", 0.4868, 0.833, 0.7584], ["Zn", "1a", 0.9888, 0.4995, 0.7581], ["Ga", "1a", 0.4896, 0.3445, 1.0032], ["Ga", "1a", 0.985, 0.9879, 0.5137], ["S", "1a", 0.3424, 0.9647, 0.5087], ["S", "1a", 0.3532, 0.5067, 0.775], ["S", "1a", 0.3851, 0.5047, 0.2431], ["S", "1a", 0.3915, 0.0129, 0.0058], ["S", "1a", 0.8438, 0.3524, 0.9934], ["S", "1a", 0.8523, 0.8547, 0.2726], ["S", "1a", 0.8528, 0.823, 0.7412], ["S", "1a", 0.8839, 0.3138, 0.5241]], "relaxed_in": "r²SCAN", "starting_structure": "a calculated one from the Materials Project"}, "ground_state": {"method": "r²SCAN", "program": "dft", "energy_above_hull_meV_per_atom": 8, "band_gap_eV": 2.0, "magnetic_order": "none"}, "notes_on_the_results": {"notes": ["On 16 k-points, with the screening and the empty bands cut off at 100 eV, G₀W₀'s gap is an unconverged 2.75 eV between the final edge states. Extrapolating the mesh, from 8 and 16 points, changes that by +0.05 eV. The DFT code's own correction for the incomplete basis, taken from two further runs on that finer mesh, one without it and one with it and with the program's own choice of bands and screening cutoff, changes it by +0.28 eV. The numerical error is about ±0.25 eV, mostly from the basis. The basis's share of that error isn't measured for this crystal, but is taken as 40% of the correction, and at least 0.25 eV.", "The compact d levels of Ag and Zn converge very slowly with the basis in GW, so where they form a band edge, the gap rests on the DFT code's correction for that basis, and may be off by a few tenths of an eV. Its accuracy isn't established for Zn, where the error may be larger.", "Spin–orbit coupling changes r²SCAN's gap by under 0.02 eV.", "As is usual, this G₀W₀ takes only the self-energy's diagonal, and linearises the quasiparticle equation. The weights Z are from the runs without the basis correction.", "The DFT code gives the quasiparticle levels and their correction for the basis, and our own scripts extrapolate them in k-points and interpolate them onto a denser mesh of k-points."]}, "run_times": {"this_property": ["G₀W₀@r²SCAN quasiparticle energies with their ground state, 2 runs (16 atoms, 855 bands, 100 eV screening cutoff): 33 s (8 k-points) and 64 s (16 k-points) on 16 vCPUs.", "r²SCAN single point with band energies (16 atoms, 36 k-points, bands at 6 k-points): 36 s on 4 vCPUs (Intel Xeon).", "G₀W₀@r²SCAN quasiparticle energies without the basis correction, with their ground state (16 atoms, 16 k-points, 855 bands, 100 eV screening cutoff): 6.3 min on 4 vCPUs (Intel Xeon).", "G₀W₀@r²SCAN quasiparticle energies with the basis correction, with their ground state (16 atoms, 16 k-points, 519 bands, 101 eV screening cutoff): 5.2 min on 4 vCPUs (Intel Xeon).", "r²SCAN+SOC single point with band energies (16 atoms, 36 k-points, with a search for the band edges over many further k-points): 46 s on 16 vCPUs (Intel Xeon).", "Together these used 86 vCPU-minutes."]}}